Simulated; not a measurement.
{"formula": "Ba7Sc6Al2O19", "space_group": "P6_3/mmc", "property": "large polarons", "method": {"name": "r²SCAN, by Fröhlich's model and Feynman's solution of it, from the band masses, the Born charges and the vibrations at Γ", "program": "dft", "known_error": "In our tests on six simple semiconductors and halides, the electrons' coupling lay within 20% of the value that follows from measurements in five (listed by Devreese, arXiv:cond-mat/0004497) and was half of it in CuCl (whose measured phonon we took from memory), and holes, edges of d or f bands and compounds of Pb, Bi or Po weren't tested."}, "notes": ["Masses are in electron masses, at the polar phonons' energy from each band edge, and α is the Fröhlich coupling. The model leaves out short-range forces, which can trap a carrier whatever its α.", "The remaining notes are on the crystal's structure and ground state.", "The gap in r²SCAN is typically 20 to 30% too narrow, by our tests."], "caution": "Some of these results are doubtful; see the notes after them.", "values": {"electron_frohlich_coupling": null, "electron_polaron_binding_meV": null, "electron_polaron_mass_m_e": null, "hole_frohlich_coupling": null, "hole_polaron_binding_meV": null, "hole_polaron_mass_m_e": null, "mean_longitudinal_polar_phonon_meV": null}, "structure": {"cell": {"a": 5.797, "c": 35.323}, "sites": [["Ba", "2b", 0, 0, 0.25], ["Ba", "4e", 0, 0, 0.0535], ["Ba", "4f", "1/3", "2/3", 0.107], ["Ba", "4f", "1/3", "2/3", 0.6723], ["Sc", "4e", 0, 0, 0.1483], ["Sc", "4f", "1/3", "2/3", 0.0052], ["Sc", "4f", "1/3", "2/3", 0.5787], ["Al", "4f", "1/3", "2/3", 0.2011], ["O", "2c", "1/3", "2/3", 0.25], ["O", "12k", 0.166, 0.332, 0.6123], ["O", "12k", 0.1684, 0.3368, 0.1848], ["O", "12k", 0.4952, 0.9904, 0.5381]], "relaxed_in": "r²SCAN", "starting_structure": "a calculated one from the Materials Project"}, "ground_state": {"method": "r²SCAN", "program": "dft", "energy_above_hull_meV_per_atom": 0, "magnetic_order": "none"}, "notes_on_the_results": {"notes": ["A vibration at Γ is imaginary, at 80i cm⁻¹, so the crystal would distort. That vibration's kinetic energy is 83% O and 16% Ba.", "ε∞ is 3.93. What follows is for the undistorted crystal, and leaves out any vibration that stays imaginary with the long wave's own field. By the others, 1/ε∞ − 1/ε₀, as a mean over directions, is 0.209. The longitudinal polar modes that screen most lie between 21 and 97 meV. One mean stands for them only roughly. Of all this, only ε∞ counts as a value.", "Electrons, at Γ: the conductivity mass is 1.2, and α uses ⟨√m⟩² = 1.5, over 2 bands. Summed over the polar modes, α is 4.20, and with a mean phonon of 56 meV the length √(ħ/2mω) is 6.7 Å. The polaron is bound by 249 meV, and its mass is 7.6. With the band's anisotropy, the coupling is taken to add to the polaron's mass as α = 5.90 would in a round band. The bands' mixing, which is left out, would make the polaron heavier. By direction and band, the masses run from about 0.76 to 15 or more, so one mass stands for them only roughly. The polaron's mass is unsure, since at so strong a coupling it rises steeply with any error in α, and the carrier may trap itself. None of these numbers for the electrons counts as a value, since the crystal would distort.", "Holes, at Γ: the conductivity mass is 1.9, and α uses ⟨√m⟩² = 2.3, over 2 bands. Summed over the polar modes, α is 5.16, and with a mean phonon of 56 meV the length √(ħ/2mω) is 5.4 Å. The polaron is bound by 310 meV, and its mass is 30. With the band's anisotropy, the coupling is taken to add to the polaron's mass as α = 7.13 would in a round band. The bands' mixing, which is left out, would make the polaron heavier. By direction and band, the masses run from about 1.1 to 14 or more, so one mass stands for them only roughly. The polaron's mass is unsure, since at so strong a coupling it rises steeply with any error in α, and the carrier may trap itself. None of these numbers for the holes counts as a value, since the crystal would distort."]}, "run_times": {"this_property": ["r²SCAN DFPT Γ-point phonons, permittivity and Born charges with their ground state (68 atoms, 25 k-points, further k-points of its own for the field's response): 7.8 min on 16 vCPUs (Intel Xeon).", "r²SCAN single point with band energies (68 atoms, 16 k-points, bands at 42 k-points): 62 s on 16 vCPUs (Intel Xeon).", "Together these used 2.4 vCPU-hours."]}}